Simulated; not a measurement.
{"formula": "CaMg5", "space_group": "P6/mmm", "property": "optical response and colour of a metal", "method": {"name": "r²SCAN", "program": "dft", "known_error": "In our tests on 21 metals, its reflectance near 633 nm missed the measured one by 4 percentage points in the median, but by 19 to 28 in copper, TiN and AuAl₂, and in an earlier test by 38 in VN."}, "notes": ["The spectrum is that of independent particles, without local fields or spin–orbit coupling. The free electrons' damping isn't calculated, but taken as 0.1 eV. The transitions between bands are smeared by 0.1 eV, and their lifetimes, which would smooth peaks and dips, are left out.", "A reflectance is a flat surface's at normal incidence, and the colour is that of its mirror reflection in daylight. They and ε are means over polarisations. The film is free-standing and has that mean ε, and the sunlight is AM1.5G. The sphere is far smaller than the wavelength, and a value for a range is a mean over photon energy.", "The lowest plasmon is taken as the first energy at which ε₁ rises through zero with an ε₂ under 2, or under 5 if that zero is sharp. The strongest peak of energy loss can lie far higher. Over 8 eV ε₁ often grazes zero, so the plasmon can be many eV wide, and another zero could have counted. Its energy hasn't been tested against measurement."], "structure": {"cell": {"a": 6.069, "c": 4.996}, "sites": [["Ca", "1a", 0, 0, 0], ["Mg", "2c", "1/3", "2/3", 0], ["Mg", "3g", 0.5, 0, 0.5]], "relaxed_in": "r²SCAN", "starting_structure": "a guess, made by putting other elements into another crystal's structure, and relaxing or resizing it with learned potentials"}, "values": {"unscreened_plasma_energy_of_free_electrons_eV": 5.2, "least_unscreened_plasma_energy_over_polarisations_eV": 5.02, "polarisation_of_plasmon_and_onset": "none, as they are those of the mean ε", "lowest_plasmon_eV": 10.13, "interband_onset_eV": null, "reflectance_percent": {"450 nm": 78, "550 nm": 79, "633 nm": 79, "650 nm": 78}, "permittivity_at_633_nm": {"ε1": -20, "ε2": 15}, "interband_ε2": {"0.5 eV": 51, "0.75 eV": 37, "1 eV": 50, "1.25 eV": 32, "1.5 eV": 28, "2 eV": 14, "3 eV": 4.4, "5 eV": 1.4}, "plasmonic_quality_−ε1/ε2_at_633_nm": 1.3, "colour_CIELAB": {"L*": 91, "a*": 0, "b*": 0, "C*": 1}, "sunlight_absorbed_by_an_opaque_piece_percent": 22, "daylight_through_a_10_nm_film_percent": 27, "width_of_hyperbolic_range_eV": 0.0, "absorption_of_a_small_sphere_in_water_um2_per_um3": {"400 to 700 nm": 13, "700 to 1350 nm": 3.4}, "mean_interband_ε2_from_800_to_2500_nm": 37}, "ground_state": {"method": "r²SCAN", "program": "dft", "energy_above_hull_meV_per_atom": 45, "magnetic_order": "none"}, "notes_on_the_results": {"notes": ["The free electrons' plasma energy is 5.20 eV (5.0 across c and 5.5 along c). With the transitions between bands, the lowest plasmon lies at 10.13 eV, where the mean ε₁ rises through zero and ε₂, with the free electrons' part, is 0.07.", "Up to 8 eV, the mean ε₂ of the transitions between bands has a local peak of 53 at 0.9 eV. It is already over 1 at 0.3 eV, the lowest energy that is looked at, so no onset is given. A clear window, in which it stays under 1 just above the plasmon, is looked for only where the plasmon lies under 5 eV.", "At 633 nm, by axis, ε is −18 + 17i across c and −25 + 11i along c. Depending on the polarisation, it reflects 75% across c and 86% along c, a contrast of 10 points by the unrounded values.", "The absorption of a small sphere of it in water has no strong, clear peak between 0.5 and 5 eV, but rises to 380 μm² per μm³ by 5 eV. The sphere's plasmon needs ε₁ near −3.5 and a small ε₂."]}, "run_times": {"this_property": ["r²SCAN single point with independent-particle optics (6 atoms, 441 k-points, 82 bands, k·p interpolation between the k-points): 36 s on 4 vCPUs (AMD EPYC)."]}}